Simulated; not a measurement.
{"material": "amorphous Sc₀.₈Ga₀.₂O₁.₅ on GaN", "family": "amorphous insulators on GaN and silicon carbide", "design": {"channel": "GaN", "host": "Sc", "guest": "Ga", "share": 0.2, "nitrogen": 0}, "what": "one periodic stack of amorphous Sc₀.₈Ga₀.₂O₁.₅ and GaN(0001), with two interfaces", "formula": "Ga129Sc37H18N120O78", "method": "Quenched from the melt with the learned potential PET-MAD, and partly relaxed in r²SCAN with the channel's inner planes held. The barriers use this stack's line-up, HSE06 edges for the channel, and dielectric-dependent PBE0 edges for the vibrating glass. The channel is two mirrored halves, whose backs are capped with hydrogen and face each other across a gap.", "check_against_measurements": {"summary": "Barriers for holes were compared with 18 photoemission values from three groups, mostly of simple oxides on GaN. A change of insulator within one group's values was 0.63 eV off, against 1.03 eV for predicting no change, but among the metal oxides alone it was hardly better than predicting no change. Barriers for electrons failed the same check (1.6 eV off, no better than no change), and oxynitrides, the interface's own dipole and the other properties are unchecked.", "properties": {"barrier for holes": {"bar": "missed, with an error in a change of 0.63 eV, where 0.5 was allowed and predicting no change gives 1.03", "least_change_taken_as_resolved": "0.65 eV"}}, "failed": {"barrier for electrons": "an error in a change of 1.63 eV, against a bar of 0.50 and 1.60 for predicting no change"}}, "known_limit": "Against 12 measured cases on GaN and SiC, ten of this method's conduction edges were within about 0.8 eV, as often high as low. MgO's was about 3 eV too low, and that of an oxide of Al and Ti 1.5 eV too high. So a change in the barrier for electrons between insulators was no better than predicting none.", "caveats": ["By our own rule, a cell is partly crystallised if its cations' strongest Bragg peak is over half a perfect crystal's. Glassy ones have 0.15 to 0.4 of it, and some lie between.", "The hybrid's gaps of these glasses can miss those of real films by about 2 eV either way. Silica's is 9.9 eV against a measured 8.9 (Afanas'ev and Stesmans, 2000), and MgO's barriers on GaN are 2.3 eV for holes and 0.1 for electrons, against a measured 1.2 and 2.8 (Supardan and colleagues, 2019)."], "quench_ps": 14.4, "partly_crystallised": false, "strongest_bragg_peak_of_the_cations": 0.456, "barriers_ev": {"electrons": 1.677, "holes": 0.942}, "r2scan_gap_at_one_k_point_ev": 2.307, "largest_force_left_ev_angstrom": 0.058, "structure_from_learned_potential": {"lattice_angstrom": [[9.567, 5.524, 0.0], [-9.567, 5.524, 0.0], [0.0, 0.0, 46.529]], "sites_fractional": [["Ga", 0.9974, 0.4962, 0.6018], ["Ga", 0.1645, 0.8286, 0.6017], ["Ga", 0.9976, 0.9953, 0.6035], ["Ga", 0.1646, 0.3258, 0.6026], ["Ga", 0.3322, 0.663, 0.6013], ["Ga", 0.3321, 0.1625, 0.6034], ["Ga", 0.4986, 0.4943, 0.6027], ["Ga", 0.6649, 0.8291, 0.6035], ["Ga", 0.499, 0.9954, 0.6029], ["Ga", 0.6657, 0.3287, 0.6035], ["Ga", 0.8313, 0.6612, 0.6027], ["Ga", 0.8313, 0.1599, 0.6039], ["N", 0.1648, 0.6625, 0.5883], ["N", 0.3333, 0.9971, 0.5891], ["N", 0.1649, 0.1603, 0.5894], ["N", 0.3318, 0.4943, 0.5891], ["N", 0.4997, 0.8299, 0.589], ["N", 0.4991, 0.3275, 0.5893], ["N", 0.6652, 0.6633, 0.5893], ["N", 0.8317, 0.9946, 0.5894], ["N", 0.6658, 0.1629, 0.5896], ["N", 0.8303, 0.4947, 0.5889], ["N", 0.9968, 0.8294, 0.589], ["N", 0.9972, 0.3275, 0.5894], ["Ga", 0.1665, 0.6664, 0.5467], ["Ga", 0.3338, 0.0002, 0.5473], ["Ga", 0.1665, 0.1656, 0.5473], ["Ga", 0.3334, 0.499, 0.5471], ["Ga", 0.5006, 0.8334, 0.5471], ["Ga", 0.5001, 0.3325, 0.5474], ["Ga", 0.6667, 0.6666, 0.5474], ["Ga", 0.8333, 0.9994, 0.5475], ["Ga", 0.6668, 0.1664, 0.5475], ["Ga", 0.8327, 0.4993, 0.547], ["Ga", 0.9994, 0.8331, 0.5472], ["Ga", 0.9994, 0.3322, 0.5473], ["N", 0.0, 0.5, 0.5334], ["N", 0.1667, 0.8333, 0.5334], ["N", 0.0, 0.0, 0.5334], ["N", 0.1667, 0.3333, 0.5334], ["N", 0.3333, 0.6667, 0.5334], ["N", 0.3333, 0.1667, 0.5334], ["N", 0.5, 0.5, 0.5334], ["N", 0.6667, 0.8333, 0.5334], ["N", 0.5, 0.0, 0.5334], ["N", 0.6667, 0.3333, 0.5334], ["N", 0.8333, 0.6667, 0.5334], ["N", 0.8333, 0.1667, 0.5334], ["Ga", 0.0, 0.5, 0.4914], ["Ga", 0.1667, 0.8333, 0.4914], ["Ga", 0.0, 0.0, 0.4914], ["Ga", 0.1667, 0.3333, 0.4914], ["Ga", 0.3333, 0.6667, 0.4914], ["Ga", 0.3333, 0.1667, 0.4914], ["Ga", 0.5, 0.5, 0.4914], ["Ga", 0.6667, 0.8333, 0.4914], ["Ga", 0.5, 0.0, 0.4914], ["Ga", 0.6667, 0.3333, 0.4914], ["Ga", 0.8333, 0.6667, 0.4914], ["Ga", 0.8333, 0.1667, 0.4914], ["N", 0.1667, 0.6667, 0.4776], ["N", 0.3333, 1.0, 0.4776], ["N", 0.1667, 0.1667, 0.4776], ["N", 0.3333, 0.5, 0.4776], ["N", 0.5, 0.8333, 0.4776], ["N", 0.5, 0.3333, 0.4776], ["N", 0.6667, 0.6667, 0.4776], ["N", 0.8333, 1.0, 0.4776], ["N", 0.6667, 0.1667, 0.4776], ["N", 0.8333, 0.5, 0.4776], ["N", 0.0, 0.8333, 0.4776], ["N", 1.0, 0.3333, 0.4776], ["Ga", 0.1667, 0.6667, 0.4356], ["Ga", 0.3333, 1.0, 0.4356], ["Ga", 0.1667, 0.1667, 0.4356], ["Ga", 0.3333, 0.5, 0.4356], ["Ga", 0.5, 0.8333, 0.4356], ["Ga", 0.5, 0.3333, 0.4356], ["Ga", 0.6667, 0.6667, 0.4356], ["Ga", 0.8333, 1.0, 0.4356], ["Ga", 0.6667, 0.1667, 0.4356], ["Ga", 0.8333, 0.5, 0.4356], ["Ga", 0.0, 0.8333, 0.4356], ["Ga", 1.0, 0.3333, 0.4356], ["N", 0.0, 0.5, 0.4218], ["N", 0.1667, 0.8333, 0.4218], ["N", 0.0, 0.0, 0.4218], ["N", 0.1667, 0.3333, 0.4218], ["N", 0.3333, 0.6667, 0.4218], ["N", 0.3333, 0.1667, 0.4218], ["N", 0.5, 0.5, 0.4218], ["N", 0.6667, 0.8333, 0.4218], ["N", 0.5, 0.0, 0.4218], ["N", 0.6667, 0.3333, 0.4218], ["N", 0.8333, 0.6667, 0.4218], ["N", 0.8333, 0.1667, 0.4218], ["Ga", 0.0, 0.5, 0.3797], ["Ga", 0.1667, 0.8333, 0.3797], ["Ga", 0.0, 0.0, 0.3797], ["Ga", 0.1667, 0.3333, 0.3797], ["Ga", 0.3333, 0.6667, 0.3797], ["Ga", 0.3333, 0.1667, 0.3797], ["Ga", 0.5, 0.5, 0.3797], ["Ga", 0.6667, 0.8333, 0.3797], ["Ga", 0.5, 0.0, 0.3797], ["Ga", 0.6667, 0.3333, 0.3797], ["Ga", 0.8333, 0.6667, 0.3797], ["Ga", 0.8333, 0.1667, 0.3797], ["N", 0.1667, 0.6667, 0.366], ["N", 0.3333, 1.0, 0.366], ["N", 0.1667, 0.1667, 0.366], ["N", 0.3333, 0.5, 0.366], ["N", 0.5, 0.8333, 0.366], ["N", 0.5, 0.3333, 0.366], ["N", 0.6667, 0.6667, 0.366], ["N", 0.8333, 1.0, 0.366], ["N", 0.6667, 0.1667, 0.366], ["N", 0.8333, 0.5, 0.366], ["N", 0.0, 0.8333, 0.366], ["N", 1.0, 0.3333, 0.366], ["H", 0.3333, 1.0, 0.3441], ["H", 0.1667, 0.1667, 0.3441], ["H", 0.3333, 0.5, 0.3441], ["H", 0.5, 0.8333, 0.3441], ["H", 0.6667, 0.6667, 0.3441], ["H", 0.6667, 0.1667, 0.3441], ["H", 0.8333, 0.5, 0.3441], ["H", 0.0, 0.8333, 0.3441], ["H", 1.0, 0.3333, 0.3441], ["Ga", 0.9996, 0.5019, 0.9992], ["Ga", 0.1701, 0.8399, 0.9989], ["Ga", 0.003, 0.0017, 0.9987], ["Ga", 0.1638, 0.3316, 0.0029], ["Ga", 0.3349, 0.6685, 0.0072], ["Ga", 0.3351, 0.169, 0.9999], ["Ga", 0.5058, 0.5058, 0.001], ["Ga", 0.6738, 0.8392, 0.9985], ["Ga", 0.5007, 0.0046, 0.9979], ["Ga", 0.6695, 0.335, 0.9985], ["Ga", 0.8363, 0.6695, 0.9994], ["Ga", 0.8353, 0.1689, 0.9991], ["N", 0.1676, 0.6701, 0.0131], ["N", 0.3364, 0.0034, 0.0138], ["N", 0.1678, 0.1662, 0.0143], ["N", 0.335, 0.5012, 0.0147], ["N", 0.5033, 0.8373, 0.0124], ["N", 0.5033, 0.3366, 0.0133], ["N", 0.6707, 0.6719, 0.0138], ["N", 0.8375, 0.0044, 0.0136], ["N", 0.6679, 0.1673, 0.0131], ["N", 0.8345, 0.5025, 0.0135], ["N", 0.0019, 0.8349, 0.0135], ["N", 0.9986, 0.3361, 0.0142], ["Ga", 0.1646, 0.6671, 0.0562], ["Ga", 0.3341, 0.0006, 0.0555], ["Ga", 0.1665, 0.1651, 0.0559], ["Ga", 0.3339, 0.4988, 0.0571], ["Ga", 0.5031, 0.8365, 0.0559], ["Ga", 0.5009, 0.3332, 0.0554], ["Ga", 0.6681, 0.6679, 0.0556], ["Ga", 0.8347, 0.0011, 0.0553], ["Ga", 0.6672, 0.1672, 0.0551], ["Ga", 0.8329, 0.5002, 0.0554], ["Ga", 0.0001, 0.8337, 0.0553], ["Ga", 0.9987, 0.3333, 0.056], ["N", 0.0, 0.5, 0.0696], ["N", 0.1667, 0.8333, 0.0696], ["N", 0.0, 0.0, 0.0696], ["N", 0.1667, 0.3333, 0.0696], ["N", 0.3333, 0.6667, 0.0696], ["N", 0.3333, 0.1667, 0.0696], ["N", 0.5, 0.5, 0.0696], ["N", 0.6667, 0.8333, 0.0696], ["N", 0.5, 0.0, 0.0696], ["N", 0.6667, 0.3333, 0.0696], ["N", 0.8333, 0.6667, 0.0696], ["N", 0.8333, 0.1667, 0.0696], ["Ga", 0.0, 0.5, 0.1116], ["Ga", 0.1667, 0.8333, 0.1116], ["Ga", 0.0, 0.0, 0.1116], ["Ga", 0.1667, 0.3333, 0.1116], ["Ga", 0.3333, 0.6667, 0.1116], ["Ga", 0.3333, 0.1667, 0.1116], ["Ga", 0.5, 0.5, 0.1116], ["Ga", 0.6667, 0.8333, 0.1116], ["Ga", 0.5, 0.0, 0.1116], ["Ga", 0.6667, 0.3333, 0.1116], ["Ga", 0.8333, 0.6667, 0.1116], ["Ga", 0.8333, 0.1667, 0.1116], ["N", 0.1667, 0.6667, 0.1254], ["N", 0.3333, 1.0, 0.1254], ["N", 0.1667, 0.1667, 0.1254], ["N", 0.3333, 0.5, 0.1254], ["N", 0.5, 0.8333, 0.1254], ["N", 0.5, 0.3333, 0.1254], ["N", 0.6667, 0.6667, 0.1254], ["N", 0.8333, 1.0, 0.1254], ["N", 0.6667, 0.1667, 0.1254], ["N", 0.8333, 0.5, 0.1254], ["N", 0.0, 0.8333, 0.1254], ["N", 1.0, 0.3333, 0.1254], ["Ga", 0.1667, 0.6667, 0.1675], ["Ga", 0.3333, 1.0, 0.1675], ["Ga", 0.1667, 0.1667, 0.1675], ["Ga", 0.3333, 0.5, 0.1675], ["Ga", 0.5, 0.8333, 0.1675], ["Ga", 0.5, 0.3333, 0.1675], ["Ga", 0.6667, 0.6667, 0.1675], ["Ga", 0.8333, 1.0, 0.1675], ["Ga", 0.6667, 0.1667, 0.1675], ["Ga", 0.8333, 0.5, 0.1675], ["Ga", 0.0, 0.8333, 0.1675], ["Ga", 1.0, 0.3333, 0.1675], ["N", 0.0, 0.5, 0.1812], ["N", 0.1667, 0.8333, 0.1812], ["N", 0.0, 0.0, 0.1812], ["N", 0.1667, 0.3333, 0.1812], ["N", 0.3333, 0.6667, 0.1812], ["N", 0.3333, 0.1667, 0.1812], ["N", 0.5, 0.5, 0.1812], ["N", 0.6667, 0.8333, 0.1812], ["N", 0.5, 0.0, 0.1812], ["N", 0.6667, 0.3333, 0.1812], ["N", 0.8333, 0.6667, 0.1812], ["N", 0.8333, 0.1667, 0.1812], ["Ga", 0.0, 0.5, 0.2233], ["Ga", 0.1667, 0.8333, 0.2233], ["Ga", 0.0, 0.0, 0.2233], ["Ga", 0.1667, 0.3333, 0.2233], ["Ga", 0.3333, 0.6667, 0.2233], ["Ga", 0.3333, 0.1667, 0.2233], ["Ga", 0.5, 0.5, 0.2233], ["Ga", 0.6667, 0.8333, 0.2233], ["Ga", 0.5, 0.0, 0.2233], ["Ga", 0.6667, 0.3333, 0.2233], ["Ga", 0.8333, 0.6667, 0.2233], ["Ga", 0.8333, 0.1667, 0.2233], ["N", 0.1667, 0.6667, 0.237], ["N", 0.3333, 1.0, 0.237], ["N", 0.1667, 0.1667, 0.237], ["N", 0.3333, 0.5, 0.237], ["N", 0.5, 0.8333, 0.237], ["N", 0.5, 0.3333, 0.237], ["N", 0.6667, 0.6667, 0.237], ["N", 0.8333, 1.0, 0.237], ["N", 0.6667, 0.1667, 0.237], ["N", 0.8333, 0.5, 0.237], ["N", 0.0, 0.8333, 0.237], ["N", 1.0, 0.3333, 0.237], ["H", 0.3333, 1.0, 0.259], ["H", 0.1667, 0.1667, 0.259], ["H", 0.3333, 0.5, 0.259], ["H", 0.5, 0.8333, 0.259], ["H", 0.6667, 0.6667, 0.259], ["H", 0.6667, 0.1667, 0.259], ["H", 0.8333, 0.5, 0.259], ["H", 0.0, 0.8333, 0.259], ["H", 1.0, 0.3333, 0.259], ["Sc", 0.6818, 0.8449, 0.8821], ["O", 0.8235, 0.8031, 0.689], ["O", 0.9856, 0.6481, 0.8516], ["O", 0.6634, 0.622, 0.7488], ["O", 0.9594, 0.2855, 0.7487], ["Sc", 0.8075, 0.8324, 0.7705], ["O", 0.1555, 0.2185, 0.8471], ["Sc", 0.2671, 0.6606, 0.7818], ["O", 0.4837, 0.6459, 0.6904], ["O", 0.8432, 0.3195, 0.69], ["Sc", 0.9435, 0.4515, 0.7691], ["Sc", 0.6117, 0.3104, 0.8234], ["O", 0.163, 0.4521, 0.6999], ["O", 0.5185, 0.0933, 0.8211], ["Sc", 0.395, 0.9034, 0.8445], ["O", 0.679, 0.5135, 0.9104], ["Sc", 0.0002, 0.8264, 0.6651], ["O", 0.3262, 0.6558, 0.641], ["O", 0.4405, 0.7504, 0.754], ["O", 0.1601, 0.3201, 0.6423], ["O", 0.698, 0.6993, 0.8571], ["O", 0.1747, 0.9401, 0.907], ["O", 0.3309, 0.8329, 0.8043], ["O", 0.2288, 0.9391, 0.8497], ["O", 0.9859, 0.1463, 0.692], ["O", 0.2835, 0.9578, 0.7426], ["O", 0.1687, 0.2965, 0.7903], ["Sc", 0.2025, 0.3172, 0.8843], ["Sc", 0.3381, 0.0323, 0.9353], ["Sc", 0.6686, 0.1707, 0.9353], ["Sc", 0.8257, 0.6567, 0.7203], ["O", 0.5155, 0.8032, 0.8541], ["O", 0.2786, 0.7643, 0.879], ["Ga", 0.9492, 0.4809, 0.835], ["Sc", 0.5358, 0.3234, 0.8883], ["O", 0.3379, 0.3263, 0.6897], ["Ga", 0.9793, 0.2953, 0.7083], ["O", 0.8377, 0.6668, 0.9591], ["O", 0.3658, 0.5647, 0.8012], ["Sc", 0.5001, 0.3308, 0.6684], ["O", 0.9753, 0.0094, 0.7837], ["Sc", 0.8253, 0.9845, 0.6703], ["O", 0.6381, 0.734, 0.7966], ["Sc", 0.0144, 0.8395, 0.9345], ["O", 0.8163, 0.4005, 0.8054], ["Ga", 0.506, 0.6327, 0.7672], ["O", 0.9633, 0.804, 0.7476], ["O", 0.5392, 0.7083, 0.9083], ["Sc", 0.8455, 0.4865, 0.6681], ["Sc", 0.1671, 0.7677, 0.7196], ["O", 0.6922, 0.3363, 0.9591], ["Sc", 0.8059, 0.6116, 0.8741], ["O", 0.6813, 0.5013, 0.6893], ["Sc", 0.8419, 0.5041, 0.9348], ["Sc", 0.2581, 0.1201, 0.8352], ["O", 0.8415, 0.1682, 0.9587], ["Sc", 0.126, 0.9883, 0.7598], ["O", 0.4922, 0.9847, 0.6432], ["O", 0.5153, 0.1568, 0.9091], ["O", 0.3372, 0.1851, 0.9602], ["O", 0.9672, 0.6736, 0.9063], ["Ga", 0.3484, 0.4806, 0.7078], ["Sc", 0.6528, 0.6493, 0.6662], ["O", 0.8039, 0.1239, 0.6428], ["O", 0.9912, 0.9936, 0.6441], ["Sc", 0.163, 0.4884, 0.6577], ["Sc", 0.3343, 0.2989, 0.7692], ["O", 0.519, 0.4844, 0.6416], ["Ga", 0.0286, 0.1786, 0.7653], ["O", 0.2225, 0.4744, 0.9137], ["O", 0.4791, 0.2824, 0.7418], ["O", 0.0912, 0.511, 0.806], ["O", 0.0156, 0.2065, 0.908], ["O", 0.854, 0.3395, 0.9131], ["Sc", 0.6628, 0.674, 0.9362], ["O", 0.1657, 0.3339, 0.9638], ["O", 0.0002, 0.9937, 0.9589], ["Sc", 0.4721, 0.8033, 0.6677], ["O", 0.7562, 0.9364, 0.7461], ["Sc", 0.4165, 0.0161, 0.7843], ["O", 0.5392, 0.3951, 0.7931], ["O", 0.1791, 0.8656, 0.9601], ["O", 0.5002, 0.023, 0.9586], ["O", 0.3345, 0.1643, 0.6438], ["Sc", 0.8605, 0.0149, 0.9354], ["Ga", 0.4503, 0.1173, 0.727], ["Sc", 0.3367, 0.3561, 0.9441], ["O", 0.986, 0.6668, 0.6943], ["O", 0.8352, 0.6538, 0.6426], ["O", 0.6457, 0.9754, 0.6903], ["O", 0.9815, 0.3477, 0.8548], ["Ga", 0.6334, 0.4385, 0.7582], ["O", 0.3286, 0.8292, 0.6922], ["Ga", 0.8835, 0.2312, 0.8855], ["O", 0.8076, 0.4825, 0.7463], ["Sc", 0.5893, 0.9217, 0.733], ["O", 0.5016, 0.5203, 0.9613], ["O", 0.3763, 0.4733, 0.7464], ["Sc", 0.3206, 0.9827, 0.6649], ["Sc", 0.1625, 0.1661, 0.6713], ["O", 0.1629, 0.9838, 0.6876], ["O", 0.7117, 0.4135, 0.8597], ["O", 0.4411, 0.2642, 0.8495], ["Sc", 0.1812, 0.4007, 0.8246], ["O", 0.6719, 0.3215, 0.6444], ["O", 0.5562, 0.0694, 0.7508], ["Sc", 0.0412, 0.3679, 0.9373], ["O", 0.1666, 0.1669, 0.7429], ["O", 0.6536, 0.8153, 0.6439], ["Ga", 0.1274, 0.7932, 0.8782], ["O", 0.7429, 0.0513, 0.8975], ["Sc", 0.3529, 0.6415, 0.8893], ["Sc", 0.6721, 0.1534, 0.6675], ["O", 0.3538, 0.3071, 0.9045], ["O", 0.2847, 0.0995, 0.7911], ["O", 0.8303, 0.8429, 0.9114], ["O", 0.3266, 0.5027, 0.8581], ["O", 0.1198, 0.6267, 0.7515], ["O", 0.6966, 0.8489, 0.9595], ["O", 0.0002, 0.4961, 0.6417], ["Sc", 0.5249, 0.6504, 0.8322], ["O", 0.4939, 0.1484, 0.689], ["O", 0.0019, 0.5032, 0.9597], ["O", 0.161, 0.8405, 0.6407]]}, "structure_after_r2scan": {"lattice_angstrom": [[9.567, 5.524, 0.0], [-9.567, 5.524, 0.0], [0.0, 0.0, 46.529]], "sites_fractional": [["Ga", 0.9963, 0.4968, 0.6021], ["Ga", 0.1636, 0.8293, 0.602], ["Ga", 0.9965, 0.9961, 0.6039], ["Ga", 0.164, 0.3265, 0.6028], ["Ga", 0.3312, 0.6634, 0.6015], ["Ga", 0.3312, 0.1632, 0.6038], ["Ga", 0.4982, 0.4947, 0.6028], ["Ga", 0.6638, 0.8295, 0.6036], ["Ga", 0.4978, 0.9959, 0.6032], ["Ga", 0.6645, 0.3289, 0.6039], ["Ga", 0.8306, 0.6619, 0.6029], ["Ga", 0.8299, 0.1602, 0.6042], ["N", 0.1638, 0.6631, 0.5885], ["N", 0.3324, 0.9977, 0.5893], ["N", 0.1641, 0.1609, 0.5896], ["N", 0.3313, 0.495, 0.5892], ["N", 0.4989, 0.8306, 0.5892], ["N", 0.4984, 0.3278, 0.5894], ["N", 0.6646, 0.6639, 0.5894], ["N", 0.8308, 0.9952, 0.5896], ["N", 0.6647, 0.1632, 0.5898], ["N", 0.8292, 0.4951, 0.5892], ["N", 0.9961, 0.8303, 0.5892], ["N", 0.9964, 0.3281, 0.5897], ["Ga", 0.1663, 0.6664, 0.5469], ["Ga", 0.3337, 0.0003, 0.5475], ["Ga", 0.1664, 0.1657, 0.5475], ["Ga", 0.3332, 0.4991, 0.5473], ["Ga", 0.5004, 0.8335, 0.5473], ["Ga", 0.5, 0.3324, 0.5475], ["Ga", 0.6666, 0.6667, 0.5475], ["Ga", 0.8331, 0.9994, 0.5477], ["Ga", 0.6666, 0.1665, 0.5478], ["Ga", 0.8325, 0.4993, 0.5473], ["Ga", 0.9992, 0.8333, 0.5474], ["Ga", 0.9993, 0.3322, 0.5476], ["N", 0.0, 0.5, 0.5334], ["N", 0.1667, 0.8333, 0.5334], ["N", 0.0, 0.0, 0.5334], ["N", 0.1667, 0.3333, 0.5334], ["N", 0.3333, 0.6667, 0.5334], ["N", 0.3333, 0.1667, 0.5334], ["N", 0.5, 0.5, 0.5334], ["N", 0.6667, 0.8333, 0.5334], ["N", 0.5, 0.0, 0.5334], ["N", 0.6667, 0.3333, 0.5334], ["N", 0.8333, 0.6667, 0.5334], ["N", 0.8333, 0.1667, 0.5334], ["Ga", 0.0, 0.5, 0.4914], ["Ga", 0.1667, 0.8333, 0.4914], ["Ga", 0.0, 0.0, 0.4914], ["Ga", 0.1667, 0.3333, 0.4914], ["Ga", 0.3333, 0.6667, 0.4914], ["Ga", 0.3333, 0.1667, 0.4914], ["Ga", 0.5, 0.5, 0.4914], ["Ga", 0.6667, 0.8333, 0.4914], ["Ga", 0.5, 0.0, 0.4914], ["Ga", 0.6667, 0.3333, 0.4914], ["Ga", 0.8333, 0.6667, 0.4914], ["Ga", 0.8333, 0.1667, 0.4914], ["N", 0.1667, 0.6667, 0.4776], ["N", 0.3333, 1.0, 0.4776], ["N", 0.1667, 0.1667, 0.4776], ["N", 0.3333, 0.5, 0.4776], ["N", 0.5, 0.8333, 0.4776], ["N", 0.5, 0.3333, 0.4776], ["N", 0.6667, 0.6667, 0.4776], ["N", 0.8333, 1.0, 0.4776], ["N", 0.6667, 0.1667, 0.4776], ["N", 0.8333, 0.5, 0.4776], ["N", 0.0, 0.8333, 0.4776], ["N", 1.0, 0.3333, 0.4776], ["Ga", 0.1667, 0.6667, 0.4356], ["Ga", 0.3333, 1.0, 0.4356], ["Ga", 0.1667, 0.1667, 0.4356], ["Ga", 0.3333, 0.5, 0.4356], ["Ga", 0.5, 0.8333, 0.4356], ["Ga", 0.5, 0.3333, 0.4356], ["Ga", 0.6667, 0.6667, 0.4356], ["Ga", 0.8333, 1.0, 0.4356], ["Ga", 0.6667, 0.1667, 0.4356], ["Ga", 0.8333, 0.5, 0.4356], ["Ga", 0.0, 0.8333, 0.4356], ["Ga", 1.0, 0.3333, 0.4356], ["N", 0.0, 0.5, 0.4218], ["N", 0.1667, 0.8333, 0.4218], ["N", 0.0, 0.0, 0.4218], ["N", 0.1667, 0.3333, 0.4218], ["N", 0.3333, 0.6667, 0.4218], ["N", 0.3333, 0.1667, 0.4218], ["N", 0.5, 0.5, 0.4218], ["N", 0.6667, 0.8333, 0.4218], ["N", 0.5, 0.0, 0.4218], ["N", 0.6667, 0.3333, 0.4218], ["N", 0.8333, 0.6667, 0.4218], ["N", 0.8333, 0.1667, 0.4218], ["Ga", 0.0, 0.5, 0.3797], ["Ga", 0.1667, 0.8333, 0.3797], ["Ga", 0.0, 0.0, 0.3797], ["Ga", 0.1667, 0.3333, 0.3797], ["Ga", 0.3333, 0.6667, 0.3797], ["Ga", 0.3333, 0.1667, 0.3797], ["Ga", 0.5, 0.5, 0.3797], ["Ga", 0.6667, 0.8333, 0.3797], ["Ga", 0.5, 0.0, 0.3797], ["Ga", 0.6667, 0.3333, 0.3797], ["Ga", 0.8333, 0.6667, 0.3797], ["Ga", 0.8333, 0.1667, 0.3797], ["N", 0.1667, 0.6667, 0.366], ["N", 0.3333, 1.0, 0.366], ["N", 0.1667, 0.1667, 0.366], ["N", 0.3333, 0.5, 0.366], ["N", 0.5, 0.8333, 0.366], ["N", 0.5, 0.3333, 0.366], ["N", 0.6667, 0.6667, 0.366], ["N", 0.8333, 1.0, 0.366], ["N", 0.6667, 0.1667, 0.366], ["N", 0.8333, 0.5, 0.366], ["N", 0.0, 0.8333, 0.366], ["N", 1.0, 0.3333, 0.366], ["H", 0.3333, 1.0, 0.3441], ["H", 0.1667, 0.1667, 0.3441], ["H", 0.3333, 0.5, 0.3441], ["H", 0.5, 0.8333, 0.3441], ["H", 0.6667, 0.6667, 0.3441], ["H", 0.6667, 0.1667, 0.3441], ["H", 0.8333, 0.5, 0.3441], ["H", 0.0, 0.8333, 0.3441], ["H", 1.0, 0.3333, 0.3441], ["Ga", 0.9998, 0.5044, 0.9992], ["Ga", 0.1704, 0.8419, 0.9988], ["Ga", 0.0033, 0.0041, 0.9987], ["Ga", 0.1639, 0.3337, 0.0027], ["Ga", 0.3355, 0.6698, 0.0068], ["Ga", 0.3356, 0.1709, 0.0001], ["Ga", 0.5069, 0.5082, 0.0011], ["Ga", 0.6744, 0.8415, 0.9986], ["Ga", 0.5011, 0.0064, 0.9978], ["Ga", 0.67, 0.3371, 0.9985], ["Ga", 0.8366, 0.6717, 0.9993], ["Ga", 0.8353, 0.1707, 0.9991], ["N", 0.1685, 0.6722, 0.0131], ["N", 0.337, 0.0051, 0.0138], ["N", 0.1682, 0.1683, 0.0143], ["N", 0.3356, 0.5027, 0.0147], ["N", 0.5038, 0.8391, 0.0124], ["N", 0.5041, 0.3387, 0.0134], ["N", 0.6717, 0.6744, 0.0138], ["N", 0.8383, 0.0067, 0.0136], ["N", 0.6683, 0.1694, 0.0131], ["N", 0.8347, 0.5046, 0.0135], ["N", 0.0023, 0.8372, 0.0134], ["N", 0.9989, 0.3382, 0.0141], ["Ga", 0.1647, 0.6674, 0.056], ["Ga", 0.334, 0.0007, 0.0554], ["Ga", 0.1664, 0.1654, 0.0559], ["Ga", 0.3338, 0.4989, 0.0569], ["Ga", 0.503, 0.8367, 0.0558], ["Ga", 0.501, 0.3335, 0.0554], ["Ga", 0.6683, 0.6682, 0.0556], ["Ga", 0.8348, 0.0015, 0.0553], ["Ga", 0.6671, 0.1673, 0.055], ["Ga", 0.8328, 0.5004, 0.0553], ["Ga", 0.9999, 0.834, 0.0552], ["Ga", 0.9986, 0.3334, 0.0558], ["N", 0.0, 0.5, 0.0696], ["N", 0.1667, 0.8333, 0.0696], ["N", 0.0, 0.0, 0.0696], ["N", 0.1667, 0.3333, 0.0696], ["N", 0.3333, 0.6667, 0.0696], ["N", 0.3333, 0.1667, 0.0696], ["N", 0.5, 0.5, 0.0696], ["N", 0.6667, 0.8333, 0.0696], ["N", 0.5, 0.0, 0.0696], ["N", 0.6667, 0.3333, 0.0696], ["N", 0.8333, 0.6667, 0.0696], ["N", 0.8333, 0.1667, 0.0696], ["Ga", 0.0, 0.5, 0.1116], ["Ga", 0.1667, 0.8333, 0.1116], ["Ga", 0.0, 0.0, 0.1116], ["Ga", 0.1667, 0.3333, 0.1116], ["Ga", 0.3333, 0.6667, 0.1116], ["Ga", 0.3333, 0.1667, 0.1116], ["Ga", 0.5, 0.5, 0.1116], ["Ga", 0.6667, 0.8333, 0.1116], ["Ga", 0.5, 0.0, 0.1116], ["Ga", 0.6667, 0.3333, 0.1116], ["Ga", 0.8333, 0.6667, 0.1116], ["Ga", 0.8333, 0.1667, 0.1116], ["N", 0.1667, 0.6667, 0.1254], ["N", 0.3333, 1.0, 0.1254], ["N", 0.1667, 0.1667, 0.1254], ["N", 0.3333, 0.5, 0.1254], ["N", 0.5, 0.8333, 0.1254], ["N", 0.5, 0.3333, 0.1254], ["N", 0.6667, 0.6667, 0.1254], ["N", 0.8333, 1.0, 0.1254], ["N", 0.6667, 0.1667, 0.1254], ["N", 0.8333, 0.5, 0.1254], ["N", 0.0, 0.8333, 0.1254], ["N", 1.0, 0.3333, 0.1254], ["Ga", 0.1667, 0.6667, 0.1675], ["Ga", 0.3333, 1.0, 0.1675], ["Ga", 0.1667, 0.1667, 0.1675], ["Ga", 0.3333, 0.5, 0.1675], ["Ga", 0.5, 0.8333, 0.1675], ["Ga", 0.5, 0.3333, 0.1675], ["Ga", 0.6667, 0.6667, 0.1675], ["Ga", 0.8333, 1.0, 0.1675], ["Ga", 0.6667, 0.1667, 0.1675], ["Ga", 0.8333, 0.5, 0.1675], ["Ga", 0.0, 0.8333, 0.1675], ["Ga", 1.0, 0.3333, 0.1675], ["N", 0.0, 0.5, 0.1812], ["N", 0.1667, 0.8333, 0.1812], ["N", 0.0, 0.0, 0.1812], ["N", 0.1667, 0.3333, 0.1812], ["N", 0.3333, 0.6667, 0.1812], ["N", 0.3333, 0.1667, 0.1812], ["N", 0.5, 0.5, 0.1812], ["N", 0.6667, 0.8333, 0.1812], ["N", 0.5, 0.0, 0.1812], ["N", 0.6667, 0.3333, 0.1812], ["N", 0.8333, 0.6667, 0.1812], ["N", 0.8333, 0.1667, 0.1812], ["Ga", 0.0, 0.5, 0.2233], ["Ga", 0.1667, 0.8333, 0.2233], ["Ga", 0.0, 0.0, 0.2233], ["Ga", 0.1667, 0.3333, 0.2233], ["Ga", 0.3333, 0.6667, 0.2233], ["Ga", 0.3333, 0.1667, 0.2233], ["Ga", 0.5, 0.5, 0.2233], ["Ga", 0.6667, 0.8333, 0.2233], ["Ga", 0.5, 0.0, 0.2233], ["Ga", 0.6667, 0.3333, 0.2233], ["Ga", 0.8333, 0.6667, 0.2233], ["Ga", 0.8333, 0.1667, 0.2233], ["N", 0.1667, 0.6667, 0.237], ["N", 0.3333, 1.0, 0.237], ["N", 0.1667, 0.1667, 0.237], ["N", 0.3333, 0.5, 0.237], ["N", 0.5, 0.8333, 0.237], ["N", 0.5, 0.3333, 0.237], ["N", 0.6667, 0.6667, 0.237], ["N", 0.8333, 1.0, 0.237], ["N", 0.6667, 0.1667, 0.237], ["N", 0.8333, 0.5, 0.237], ["N", 0.0, 0.8333, 0.237], ["N", 1.0, 0.3333, 0.237], ["H", 0.3333, 1.0, 0.259], ["H", 0.1667, 0.1667, 0.259], ["H", 0.3333, 0.5, 0.259], ["H", 0.5, 0.8333, 0.259], ["H", 0.6667, 0.6667, 0.259], ["H", 0.6667, 0.1667, 0.259], ["H", 0.8333, 0.5, 0.259], ["H", 0.0, 0.8333, 0.259], ["H", 1.0, 0.3333, 0.259], ["Sc", 0.6785, 0.8534, 0.8824], ["O", 0.8199, 0.805, 0.6889], ["O", 0.98, 0.6549, 0.8515], ["O", 0.6589, 0.6274, 0.7491], ["O", 0.9566, 0.2909, 0.7491], ["Sc", 0.803, 0.8382, 0.771], ["O", 0.1544, 0.23, 0.8478], ["Sc", 0.2625, 0.6669, 0.7819], ["O", 0.4787, 0.6462, 0.6902], ["O", 0.8409, 0.3211, 0.6904], ["Sc", 0.9391, 0.4573, 0.7691], ["Sc", 0.6058, 0.3168, 0.8237], ["O", 0.16, 0.4524, 0.7002], ["O", 0.5134, 0.0995, 0.8214], ["Sc", 0.3901, 0.9109, 0.8445], ["O", 0.6767, 0.5198, 0.9107], ["Sc", 0.997, 0.8275, 0.6654], ["O", 0.3224, 0.6567, 0.6411], ["O", 0.4359, 0.7553, 0.7543], ["O", 0.1586, 0.3218, 0.6425], ["O", 0.6905, 0.705, 0.8578], ["O", 0.1721, 0.9467, 0.9073], ["O", 0.3257, 0.8395, 0.8045], ["O", 0.2216, 0.9449, 0.8498], ["O", 0.9832, 0.1486, 0.6922], ["O", 0.2797, 0.964, 0.7428], ["O", 0.1648, 0.3018, 0.7909], ["Sc", 0.2031, 0.3307, 0.8846], ["Sc", 0.3367, 0.0343, 0.9354], ["Sc", 0.6666, 0.1746, 0.935], ["Sc", 0.8214, 0.6609, 0.7208], ["O", 0.5119, 0.8131, 0.8547], ["O", 0.2757, 0.7754, 0.8794], ["Ga", 0.9433, 0.4873, 0.8349], ["Sc", 0.5322, 0.3291, 0.8884], ["O", 0.3354, 0.3281, 0.6901], ["Ga", 0.977, 0.2972, 0.7088], ["O", 0.8368, 0.6721, 0.9592], ["O", 0.3603, 0.5704, 0.8015], ["Sc", 0.498, 0.3327, 0.6688], ["O", 0.9716, 0.015, 0.7842], ["Sc", 0.8219, 0.9853, 0.6708], ["O", 0.6324, 0.7406, 0.797], ["Sc", 0.0124, 0.8452, 0.9349], ["O", 0.8106, 0.4076, 0.8056], ["Ga", 0.5012, 0.6381, 0.7677], ["O", 0.9585, 0.8095, 0.7477], ["O", 0.5367, 0.7171, 0.9089], ["Sc", 0.843, 0.4887, 0.6686], ["Sc", 0.1633, 0.7735, 0.7199], ["O", 0.6908, 0.3405, 0.9592], ["Sc", 0.8006, 0.6185, 0.8743], ["O", 0.6774, 0.5029, 0.6894], ["Sc", 0.839, 0.5095, 0.9348], ["Sc", 0.2512, 0.1264, 0.8353], ["O", 0.8409, 0.1732, 0.9589], ["Sc", 0.1214, 0.9938, 0.7599], ["O", 0.4892, 0.9858, 0.6434], ["O", 0.5121, 0.1624, 0.9095], ["O", 0.3373, 0.1874, 0.9605], ["O", 0.9632, 0.6805, 0.9062], ["Ga", 0.345, 0.482, 0.7082], ["Sc", 0.649, 0.6503, 0.6664], ["O", 0.8002, 0.1241, 0.643], ["O", 0.989, 0.9952, 0.6444], ["Sc", 0.1598, 0.489, 0.6581], ["Sc", 0.33, 0.3047, 0.7699], ["O", 0.5179, 0.4855, 0.6416], ["Ga", 0.0251, 0.1842, 0.7661], ["O", 0.2168, 0.4859, 0.9135], ["O", 0.4749, 0.2859, 0.7427], ["O", 0.0854, 0.517, 0.8061], ["O", 0.0146, 0.216, 0.9079], ["O", 0.8508, 0.3457, 0.9134], ["Sc", 0.6601, 0.6794, 0.936], ["O", 0.1667, 0.3409, 0.9637], ["O", 0.9999, 0.0003, 0.959], ["Sc", 0.4687, 0.8046, 0.6679], ["O", 0.7515, 0.941, 0.7462], ["Sc", 0.4121, 0.0228, 0.7845], ["O", 0.5341, 0.4024, 0.7934], ["O", 0.1776, 0.8688, 0.9602], ["O", 0.4992, 0.0251, 0.9585], ["O", 0.3317, 0.1653, 0.6441], ["Sc", 0.8595, 0.021, 0.9357], ["Ga", 0.4475, 0.123, 0.7273], ["Sc", 0.3373, 0.3579, 0.9448], ["O", 0.9819, 0.669, 0.6947], ["O", 0.833, 0.655, 0.6427], ["O", 0.6428, 0.9766, 0.6903], ["O", 0.9755, 0.3546, 0.8549], ["Ga", 0.6284, 0.4443, 0.7587], ["O", 0.3256, 0.8308, 0.6926], ["Ga", 0.8818, 0.2395, 0.8858], ["O", 0.8022, 0.4877, 0.7467], ["Sc", 0.5843, 0.9253, 0.7331], ["O", 0.5018, 0.5244, 0.9616], ["O", 0.3728, 0.4784, 0.7468], ["Sc", 0.318, 0.9841, 0.6653], ["Sc", 0.1596, 0.1677, 0.6719], ["O", 0.1599, 0.9837, 0.6881], ["O", 0.7065, 0.4203, 0.8599], ["O", 0.4357, 0.269, 0.8499], ["Sc", 0.1772, 0.4091, 0.8248], ["O", 0.6697, 0.3224, 0.6447], ["O", 0.5517, 0.0732, 0.7509], ["Sc", 0.0408, 0.3754, 0.9375], ["O", 0.1624, 0.1733, 0.7433], ["O", 0.6509, 0.8165, 0.6439], ["Ga", 0.1222, 0.8, 0.8783], ["O", 0.7409, 0.0603, 0.8984], ["Sc", 0.3507, 0.653, 0.8897], ["Sc", 0.6701, 0.1548, 0.668], ["O", 0.3544, 0.3195, 0.9048], ["O", 0.2798, 0.1054, 0.7915], ["O", 0.8266, 0.8492, 0.9114], ["O", 0.3231, 0.5141, 0.8584], ["O", 0.1145, 0.6324, 0.7518], ["O", 0.6972, 0.854, 0.9598], ["O", 0.9972, 0.497, 0.6419], ["Sc", 0.5191, 0.6586, 0.8326], ["O", 0.491, 0.1508, 0.6893], ["O", 0.9994, 0.5085, 0.9599], ["O", 0.1585, 0.8421, 0.6409]]}, "definitions": "The barrier for holes is the channel's valence edge less the insulator's, and that for electrons is the insulator's conduction edge less the channel's. By our own rule, the glass's valence edge passes over one filled level for every 20 anions, which in oxides usually puts it 0.2 to 0.7 eV under the highest, and with nitrogen can put it further. Its conduction edge passes over up to as many empty levels that are spread over fewer than ten atoms.", "run_times": ["r²SCAN and HSE06 on the channel's crystal (4 atoms): 11 s on 16 vCPUs (Intel Xeon).", "melt, quench and vibrations of the glass with PET-MAD, 6 runs (110 atoms): 1,062 to 2,281 s each on 4 vCPUs (AMD EPYC, Intel Xeon).", "r²SCAN relaxation of the glass in the DFT code, 6 runs (110 atoms): 134 to 514 s each on 16 vCPUs (AMD EPYC, Intel Xeon).", "levels of the glass in the DFT code, once with HSE06 and twice with dielectric-dependent PBE0, 6 runs (110 atoms): 284 to 524 s each on 16 vCPUs (AMD EPYC, Intel Xeon).", "melt and quench of the insulator on the channel with PET-MAD, 10 runs (292 atoms): 1,107 to 1,439 s each on 16 vCPUs (AMD EPYC).", "r²SCAN relaxation of the stack in the DFT code, 10 runs (382 atoms): 378 to 1,199 s each on 16 vCPUs (Intel Xeon)."]}